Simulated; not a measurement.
{"formula": "Cs2Cu3SnF12", "space_group": "P2_1/c", "property": "relaxed structure and formation energy", "method": {"name": "r²SCAN", "program": "dft", "known_error": "On oxides and halides in our tests, it missed measured formation enthalpies by 0.07 eV per atom and volumes by 1% on average. Its competing phases and elements may have used any of our builds. Put on one zero, their energies agreed within 0.13 meV per atom in nine of ten, but about one magnetic run in fifty ended in another state."}, "notes": ["A learned potential took the relaxation's first steps, and DFT finished it. No distortion of lower symmetry was looked for, except any that an order of spins or orbitals brings, so the crystal may be unstable against one.", "The values with spin–orbit coupling rest on a further run, with no atom moved and the spins started along c. All the others leave it out.", "The hull is built from a list of measured and predicted phases of these elements, in the same method. Most of those were relaxed by a learned potential and then loosely by DFT, which in a few left the potential's cell as it was.", "In our tests the cohesive energies of 22 transition metals missed by 0.4 eV per atom on average, and a compound carries its elements' errors in proportion.", "A label such as Cu1 counts that element's sites, in the structure's order.", "The formation energy is relative to bcc Cs, fcc Cu, grey Sn and F₂ molecules.", "r²SCAN can choose the wrong magnetic order, or give one to a crystal that really has none."], "caution": "Some of these results are doubtful; see the notes after them.", "structure": {"cell": {"a": 7.956, "b": 7.073, "c": 12.257, "beta": 121.28}, "sites": [["Cs", "4e", 0.3251, 0.0013, 0.6093], ["Cu", "2a", 0, 0, 0], ["Cu", "4e", 0.0098, 0.2306, 0.2563], ["Sn", "2b", 0.5, 0, 0], ["F", "4e", 0.0263, 0.7086, 0.606], ["F", "4e", 0.0514, 0.5229, 0.8143], ["F", "4e", 0.082, 0.1771, 0.1343], ["F", "4e", 0.3336, 0.5421, 0.5738], ["F", "4e", 0.3316, 0.6667, 0.354], ["F", "4e", 0.3488, 0.2262, 0.9053]], "relaxed_in": "r²SCAN", "before_relaxation": {"source": "a calculated one from the Materials Project", "space_group": "P2_1/c", "cell": {"a": 8.286, "b": 7.124, "c": 12.448, "beta": 120.18}, "sites": [["Cs", "4e", 0.3209, 0.0047, 0.6076], ["Cu", "2a", 0, 0, 0], ["Cu", "4e", 0.0086, 0.2367, 0.2561], ["Sn", "2b", 0.5, 0, 0], ["F", "4e", 0.0245, 0.7052, 0.6065], ["F", "4e", 0.0504, 0.5167, 0.8149], ["F", "4e", 0.0632, 0.1807, 0.1278], ["F", "4e", 0.3379, 0.5409, 0.5754], ["F", "4e", 0.3418, 0.6721, 0.3572], ["F", "4e", 0.3506, 0.225, 0.9036]]}}, "values": {"formation_energy_eV_per_atom": -2.426, "energy_above_hull_meV_per_atom": 0, "cohesive_energy_eV_per_atom": 3.92, "band_gap_eV": 1.48, "gap_is_direct": true, "least_direct_gap_eV": 1.48, "density_g_per_cm3": 4.52, "volume_Å3_per_atom": 16.38, "magnetic_order": "antiferromagnetic", "kind_of_order_is_decided_in_this_method": true, "net_moment_μB_per_formula_unit": 0.0, "formation_energy_with_spin_orbit_eV_per_atom": -2.425, "band_gap_with_spin_orbit_eV": 1.46, "dimensions_of_bonding": 3, "is_polar": false, "nearest_neighbours_Å": {"Cu–F": 1.89, "Sn–F": 1.97, "Cs–F": 3.1}, "neighbours": {"Cs": "11 F at 3.10 to 3.58 Å [3 more F at 3.82 to 3.87 Å]", "Cu1 and Cu2": "6 F (4 at 1.89 to 1.90 and 2 at 2.34 to 2.37 Å) [CuF₆ octahedron, uneven bonds, angles 84 to 104°]", "Sn": "6 F (2 at 1.97 and 4 at 1.98 Å) [SnF₆ octahedron]", "F1": "2 Cu at 1.90 Å (140° apart) and 2 Cs at 3.14 and 3.37 Å", "F2": "2 Cu at 1.89 Å (138° apart) and 2 Cs at 3.11 and 3.58 Å", "F3": "2 Cu at 1.89 and 1.90 Å (135° apart) and 1 Cs at 3.10 Å", "F4, F5 and F6": "1 Sn at 1.97 to 1.98 Å, 1 Cu at 2.34 to 2.37 Å (Sn–F–Cu 131 to 134°) and 2 Cs at 3.20 to 3.45 Å"}, "shortest_distances_of_other_pairs_Å": {"Cu–Cu": 3.5, "Cu–Sn": 3.96}, "lowest_mixture_of_other_formulas": [{"formula": "CuF2", "space_group": "P2_1/c", "share_of_atoms": 0.5, "formation_energy_eV_per_atom": -1.833, "structure_is_from": "the Materials Project"}, {"formula": "Cs2SnF6", "space_group": "P-3m1", "share_of_atoms": 0.5, "formation_energy_eV_per_atom": -3.016, "structure_is_from": "the Materials Project"}], "energy_above_that_mixture_meV_per_atom": -2}, "measured": ["The measured magnetic order is antiferromagnetic, in a coplanar 120° pattern with negative vector chirality, at 10 K, by neutron diffraction, on a powder (Matan et al., arXiv:1905.01454, 2019).", "The measured Néel temperature is 20.2 K, by magnetic susceptibility, on a single crystal (quoted by Matan et al., arXiv:1905.01454, 2019).", "A real order can be non-collinear, or repeat over a longer distance than any of the few arrangements that are calculated."], "notes_on_the_results": {"notes": ["Through its 6 F, each Cu shares corners with 4 Cu (Cu–F–Cu 135 to 140°) and 2 Sn. Through its 6 F, Sn shares corners with 6 Cu. That count leaves out Cs.", "Another structure of this formula, one from the Materials Project in space group R-3m, lies 1 meV per atom above the crystal, which counts as a tie, and has nearly the same volume.", "The relaxed crystal is itself among the listed phases, one from the Materials Project, and the Materials Project or the COD lists a sample in its space group.", "A non-collinear magnetic order, of which none was calculated, is likely to be lower.", "The band gap is direct, at the zone-boundary point k = (0, 0, 0.5). The valence bands are as high at Γ, to within 0.01 eV. The conduction bands are as low at the zone-boundary point k = (0.5, 0, −0.5), to within 0.01 eV. Here k is in the reciprocal axes of the conventional cell.", "Without a U, the gap in r²SCAN of a compound with moments on an open d shell can be several times too narrow."]}, "run_times": {"relaxation_and_ground_state": ["The learned potential PET-MAD, first guess at the structure, which DFT may not use (36 atoms): 13 s on 4 vCPUs (Intel Xeon).", "r²SCAN single point, 29 runs (spin-polarised): from 12 s (36 atoms, 18 k-points, light settings) to 85 s (36 atoms, 72 k-points) on 16 vCPUs (AMD EPYC), summing to 12 min.", "r²SCAN single point (36 atoms, 18 k-points, light settings): 18 s on 4 vCPUs (AMD EPYC).", "r²SCAN relaxation, 7 runs (spin-polarised): from 21 s to 48 s (both of those: 36 atoms, 18 k-points, 5 steps) on 16 vCPUs (AMD EPYC), summing to 4.1 min.", "r²SCAN single point with band energies, 4 runs (36 atoms, spin-polarised): from 22 s (12 k-points, bands at 18 k-points) to 96 s (72 k-points, bands at 95 k-points) on 16 vCPUs (AMD EPYC), summing to 4.2 min.", "r²SCAN+SOC single point with band energies (36 atoms, 12 k-points, bands at 18 k-points): 59 s on 16 vCPUs (AMD EPYC).", "Together these used 5.7 vCPU-hours."]}}